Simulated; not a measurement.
{"step": "MoOCl* → MoO* + Cl*", "face": "tetragonal MoSi₂(110)", "about": "Part of a network of reactions for the thermal atomic layer deposition of MoSi2 on itself. The slab was cut from the crystal at rev-vdW-DF2's lattice (a = 3.215, c = 7.867 Å), and is 6.8 Å thick, with its lowest 50% of atoms held and Mo and Si outermost. In rev-vdW-DF2 its surface energy is 8% above that of the lowest face that was tried, (112), at chemical potentials midway between those of the film's equilibria with its two neighbouring solids. In rev-vdW-DF2's tests of this slab with Cl, CO and an adatom, a finer k-mesh than the energies' moved an energy of adsorption by up to 0.005 eV (0.2%), a wider cell (where the site was the same) by 0.007 eV (0.3%), and more held layers by 0.04 eV (2.1%), where the percentages are of those energies' mean size. The film is taken to be this form of the crystal, though it may grow in another, or be amorphous.", "method": "Plane-wave PAW DFT in our DFT code. rev-vdW-DF2 made the structures and vibrations, from starts that learned potentials proposed, and r²SCAN+rVV10, optB88-vdW and RPBE are single points on those structures. optB88-vdW is close kin to rev-vdW-DF2, so their agreement shows little, and RPBE has no dispersion, so it binds large fragments too weakly. A star marks what is adsorbed. Each fragment is alone in its cell on a clean face, where a film that grows is crowded and rough. Energies are electronic, with no zero-point energy unless they say so. The slab is Mo28Si56, with its lowest 42 atoms held, in a cell of 1.25 nm² by 22.5 Å, with a dipole correction. Its k-mesh is 2×2 shifted for structures and 3×3 for energies, which are extrapolated from a Gaussian smearing of 0.2 eV. Each energy had a search for lower electronic states. rev-vdW-DF2's also tested for a magnet, and the other methods have spin only where it found one. Wavenumbers are with the slab held still, so by the reduced mass the stretch of a bond to one of its atoms is too low, by up to about half where that atom is much the lighter. Reactants and products are each at their lowest found, and apart, from runs that aren't among those timed here. Atoms count as bonded within 1.22 times the sum of their covalent radii plus 0.1 Å, and hollows of different stacking aren't told apart.", "search": "The learned potential PET-MAD began 18 scans and 40 guesses with the bonds half made, and refined the lowest, which it also tried at 24 other places. Another learned potential climbed from 32 copies of the lowest tops. DFT tried 3 of the lowest paths, and a lower one may exist. Moves between sites and conformers are taken to be faster than the step. One calculator jumped between all these structures, which is the likely cause of any warning on its trajectory's energy.", "known_errors": ["Against 15 barriers of small molecules on Ru, Rh, Ir and NiAl, derived from measurements (three are those of functionals that match molecular beams, one of them RPBE), the mean absolute error was 0.41 eV (46% of the mean size) in rev-vdW-DF2, 0.50 (55%) in r²SCAN+rVV10, 0.35 (39%) in optB88-vdW and 0.16 (18%) in RPBE. On average rev-vdW-DF2 put the 7 from the gas 0.56 eV (77%) too low, the 5 splittings on the surface 0.29 eV (31%) too low and the 3 recombinations 0.28 eV (22%) too high. In rev-vdW-DF2, 29 differences between them of over 0.2 eV (0.87 on average) were 58% off, and 86% had the right sign. So rev-vdW-DF2 missed our pass mark (0.2 eV and 25%, with differences under 50% off and 85% right in sign). RPBE met it. Trends between faces are barely tested. No measured case had a halogen, a precursor or a large ligand, or was on Mo or a silicide.", "In all 26 whole reactions that were checked against tabulated enthalpies (of metal halides, carbonyls and RuO₄), all four methods put the way from the gaseous precursor to the film too far uphill, by a mean 1.6 to 1.9 eV a molecule (47% to 57% of the mean size). Their spread doesn't show this error, and how it's shared among the steps is unknown.", "A random 162 steps were searched again on PET-MAD alone, about three times as hard and from another seed. In rev-vdW-DF2 its top was over 0.1 eV lower (about 14% of a typical barrier) in 24, and that much higher in 11. Only 10 of the lower ones were converged saddles that lead to the products, and those were at most 0.5 eV lower.", "As a test of the program alone, VASP made r²SCAN+rVV10 single points on the same structures for 1099 steps of smaller fragments without spin. Its barriers differed from our DFT code's by a mean 0.004 eV (0.6% of their mean size), and by at most 0.03."], "outcome": "The top is a saddle that was converged on DFT's forces, with a negative curvature along its mode. DFT relaxations from its two sides gave the structures before and after it. Those could stop at 0.05 eV/Å, so either may be a shelf and no true minimum.", "top_above_the_reactants_eV": {"rev-vdW-DF2": 1.85, "r²SCAN+rVV10": 2.0, "optB88-vdW": 1.82, "RPBE": 1.75, "range": "0.25 eV, 13% of their mean size (0.18 eV without RPBE)"}, "reaction_energy_eV": {"rev-vdW-DF2": 1.26, "r²SCAN+rVV10": 1.41, "optB88-vdW": 1.23, "RPBE": 1.22, "range": "0.19 eV, 15% of their mean size (0.18 eV without RPBE)", "signs": "agree"}, "rates": {"about": "By transition-state theory, at kT/h over the highest in free energy of the top and the two sides, with no tunnelling, diffusion or count of equivalent paths. Where two fragments meet, a constant is per site, and is to be multiplied by both coverages. The adsorbate's atoms vibrate harmonically on a rigid slab, with imaginary modes and those under 50 cm⁻¹ raised to that, which understates the entropy of what is loosely bound.", "°C": [200, 300, 400], "forward": {"rev-vdW-DF2_zero_point_change_to_the_top_eV": -0.02, "rev-vdW-DF2_prefactor_over_the_top_at_300_°C_per_s": "4.8e+12", "log10_rate_constant_per_s": {"rev-vdW-DF2": [-6.9, -3.4, -1.0], "r²SCAN+rVV10": [-8.5, -4.8, -2.2], "optB88-vdW": [-6.5, -3.2, -0.8], "RPBE": [-5.8, -2.6, -0.3], "range": [2.7, 2.2, 1.9], "range_without_RPBE": [2.0, 1.6, 1.4]}}, "backward": {"rev-vdW-DF2_zero_point_change_to_the_top_eV": 0.0, "rev-vdW-DF2_prefactor_over_the_top_at_300_°C_per_s": "2.0e+12", "log10_rate_constant_per_s": {"rev-vdW-DF2": [6.1, 7.2, 7.9], "r²SCAN+rVV10": [6.0, 7.1, 7.9], "optB88-vdW": [6.1, 7.2, 8.0], "RPBE": [6.7, 7.7, 8.4], "range": [0.7, 0.6, 0.5], "range_without_RPBE": [0.1, 0.1, 0.1]}}}, "in_rev-vdW-DF2": {"apart": {"MoOCl*": "Mo to 2 Mo and 2 Si; Cl to 1 Mo; O to 1 Mo", "MoO*": "Mo to 2 Mo and 2 Si; O to 1 Mo", "Cl*": "Cl to 1 Mo"}, "along_the_path": {"before": {"eV_against_the_top_on_the_structures_mesh": -1.83, "parting_Mo1–Cl2_Å": 2.4, "bonded": "Mo to 2 Mo and 2 Si; Cl to 1 Mo; O to 1 Mo"}, "top": {"eV_against_the_top_on_the_structures_mesh": 0.0, "parting_Mo1–Cl2_Å": 4.53, "bonded": "Mo to 2 Mo and 2 Si; Cl to 1 Si; O to 1 Mo"}, "after": {"eV_against_the_top_on_the_structures_mesh": -0.53, "parting_Mo1–Cl2_Å": 6.17, "bonded": "Mo to 2 Mo and 2 Si; Cl to 1 Mo; O to 1 Mo"}}, "at_the_top": {"bonds_to_the_slab_Å": {"Mo1–Si(s)": [2.34, 2.36], "Mo1–Mo(s)": [2.87, 2.89], "Cl2–Si(s)": [2.22], "O3–Mo(s)": [2.06]}, "own_bonds_Å": {"Mo1–O3": 1.81}, "bader_charge_e": -1.17, "bader_charges_e": {"Mo1": 0.48, "Cl2": -0.71, "O3": -0.94}, "work_function_eV": {"clean": 4.45, "with_it": 4.58}, "d_band_centre_of_the_bonded_atoms_when_clean_eV": -0.11, "largest_move_of_a_slab_atom_Å": 0.25, "wavenumbers_cm-1": "62i 73 114 125 189 222 242 394 690", "structure_Å": "Mo1 0.00 0.00 1.79; Cl2 3.79 2.41 2.39; O3 -1.70 -0.57 2.04; Si(s) -0.44 1.49 0.02; Si(s) 0.50 -1.44 0.01; Mo(s) 2.09 0.74 -0.06; Mo(s) -2.13 -0.78 0.03; Si(s) 3.83 2.72 0.19"}}, "run_times": ["a search for a fragment's poses with the learned potential PET-MAD (87 atoms): 381 s on 16 vCPUs (Intel Xeon).", "a search for a step's saddles with the learned potential PET-MAD (87 atoms): 1,089 s on 16 vCPUs (Intel Xeon).", "rev-vdW-DF2 search for a saddle and its ends in our DFT code, with the learned potential PET-MAD choosing the steps, 2 runs (87 atoms): 655 to 679 s each on 16 vCPUs (AMD EPYC).", "rev-vdW-DF2 relaxation of a slab in our DFT code (84 atoms): 23 s on 16 vCPUs (AMD EPYC).", "rev-vdW-DF2 single point on a slab in our DFT code, with a search for lower electronic states, 3 runs (84 to 87 atoms): 35 to 397 s each on 16 vCPUs (AMD EPYC, Intel Xeon).", "r²SCAN+rVV10 single point on a slab in our DFT code, with a search for lower electronic states, 2 runs (84 to 87 atoms): 202 to 251 s each on 16 vCPUs (AMD EPYC, Intel Xeon).", "optB88-vdW single point on a slab in our DFT code, with a search for lower electronic states, 2 runs (84 to 87 atoms): 63 to 163 s each on 16 vCPUs (Intel Xeon).", "RPBE single point on a slab in our DFT code, with a search for lower electronic states, 2 runs (84 to 87 atoms): 81 to 101 s each on 16 vCPUs (Intel Xeon).", "searches for saddles and their ends with a learned potential, and not DFT (87 atoms): 25 s on one shared H100.", "rev-vdW-DF2 force constants of an adsorbate by finite differences in our DFT code (87 atoms): 215 s on 16 vCPUs (AMD EPYC)."]}